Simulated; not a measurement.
{"formula": "Sr3WO6", "space_group": "C2/m", "property": "phonon spectrum", "method": {"name": "harmonic phonons by finite displacements in r²SCAN", "program": "Our DFT code for the forces and phonopy 4.13 for the dynamical matrices, with our own scripts for the force constants, their interpolation and the sums", "known_error": "In our tests of r²SCAN, 11 of 136 crystals with a measured structure had an imaginary mode, and in 7 crystals whose lowest mode was at 20i to 73i cm⁻¹, VASP's lay within 9 cm⁻¹ of it. Those tests had phonopy's usual interpolation, and not this one, which hasn't been tested against measurement. It's least sure for the softest sound waves, which it can make too stiff or too soft, above all in layers, chains or molecules."}, "notes": ["The force constants are from frozen waves at 6 distinct wavevectors, on a superlattice that is at least 11 Å across.", "The LO–TO splitting is from Born charges and ε∞ found by perturbation theory in our DFT code with r²SCAN.", "The zone's boundary is listed only where a wave doubles the cell.", "A negative frequency is an imaginary one.", "Wavevectors q are in the reciprocal axes of the conventional cell.", "The values leave out spin–orbit coupling.", "The remaining notes are on the crystal's structure and ground state.", "In a wide-gap oxide of Ti, V, Nb, Ta, Mo or W, the gap in r²SCAN is typically 0 to 15% below the measured edge of absorption, by our tests."], "caution": "Some of these results are doubtful; see the notes after them.", "structure": {"cell": {"a": 10.099, "b": 5.902, "c": 5.984, "beta": 123.55}, "sites": [["Sr", "2a", 0, 0, 0], ["Sr", "4i", 0.2445, 0, 0.7233], ["W", "2d", 0, 0.5, 0.5], ["O", "4i", 0.2878, 0, 0.1789], ["O", "8j", 0.0637, 0.2712, 0.3479]], "relaxed_in": "r²SCAN", "starting_structure": "a calculated one from the Alexandria database"}, "values": {"has_imaginary_modes": true, "most_imaginary_frequency_cm-1": -82, "most_imaginary_at": "q = (1, 0, 0)", "highest_frequency_cm-1": 813, "optical_frequencies_at_gamma_cm-1": [57, 76, 131, 133, 138, 153, 154, 160, 161, 181, 199, 201, 259, 261, 284, 288, 319, 328, 419, 425, 448, 522, 544, 574, 581, 593, 810], "frequencies_at_zone_boundary_cm-1": {"q = (1, 0, 0)": [-82, 49, 59, 86, 97, 108, 114, 118, 127, 137, 162, 164, 172, 215, 227, 245, 272, 302, 333, 363, 390, 422, 429, 472, 548, 555, 587, 614, 656, 811], "q = (1, 0, 1/2)": [-44, 67, 70, 75, 78, 97, 102, 110, 159, 165, 170, 185, 196, 196, 209, 239, 273, 291, 307, 347, 405, 431, 433, 458, 543, 564, 580, 584, 710, 808], "q = (0, 0, 1/2)": [-42, 37, 70, 75, 102, 106, 111, 125, 144, 148, 164, 169, 192, 209, 211, 237, 257, 286, 313, 323, 407, 415, 434, 464, 551, 570, 587, 591, 698, 808], "q = (1/2, 1/2, 0)": [-10, 52, 73, 78, 100, 110, 138, 138, 144, 166, 169, 171, 204, 208, 216, 239, 267, 295, 336, 349, 400, 402, 430, 451, 541, 568, 571, 605, 707, 806], "q = (1/2, 1/2, 1/2)": [57, 66, 83, 92, 98, 104, 110, 114, 129, 147, 171, 174, 203, 208, 216, 239, 270, 278, 343, 361, 398, 417, 420, 454, 539, 555, 589, 592, 682, 807]}, "dispersion_cm-1": {"(ζ, 0, 0)": {"ζ = 0": [0, 0, 0, 57, 76, 131, 133, 143, 153, 160, 160, 181, 191, 201, 201, 259, 261, 284, 299, 327, 416, 419, 425, 448, 544, 568, 581, 593, 694, 810], "ζ = 1/2*": [-62, 48, 68, 74, 87, 117, 126, 128, 149, 151, 159, 162, 173, 212, 219, 245, 283, 288, 304, 344, 408, 419, 432, 456, 551, 566, 585, 591, 685, 812], "ζ = 1": [-82, 49, 59, 86, 97, 108, 114, 118, 127, 137, 162, 164, 172, 215, 227, 245, 272, 302, 333, 363, 390, 422, 429, 472, 548, 555, 587, 614, 656, 811]}, "(0, ζ, 0)": {"ζ = 0": [0, 0, 0, 76, 103, 131, 133, 138, 153, 154, 161, 168, 181, 199, 213, 260, 261, 288, 319, 328, 381, 419, 425, 448, 522, 574, 581, 593, 711, 810], "ζ = 1/2*": [47, 57, 68, 80, 104, 105, 121, 126, 142, 159, 175, 194, 195, 208, 225, 241, 274, 300, 336, 345, 370, 421, 430, 450, 537, 567, 569, 609, 702, 805], "ζ = 1": [-82, 49, 59, 86, 97, 108, 114, 118, 127, 137, 162, 164, 172, 215, 227, 245, 272, 302, 333, 363, 390, 422, 429, 472, 548, 555, 587, 614, 656, 811]}, "(0, 0, ζ)": {"ζ = 0": [0, 0, 0, 57, 76, 131, 133, 139, 153, 155, 160, 167, 181, 201, 209, 259, 261, 284, 290, 322, 419, 425, 426, 448, 544, 555, 581, 593, 709, 810], "ζ = 1/4*": [-27, 46, 62, 83, 89, 121, 124, 126, 127, 146, 167, 169, 177, 210, 213, 250, 262, 290, 295, 321, 414, 419, 431, 457, 547, 564, 583, 591, 704, 810], "ζ = 1/2": [-42, 37, 70, 75, 102, 106, 111, 125, 144, 148, 164, 169, 192, 209, 211, 237, 257, 286, 313, 323, 407, 415, 434, 464, 551, 570, 587, 591, 698, 808]}}, "density_of_states": {"bin_width_cm-1": 50, "percent_of_modes": [3, 13, 14, 12, 10, 7, 5, 4, 8, 2, 3, 9, 1, 2, 1, 0, 3], "percent_imaginary": 1.4}, "mean_frequency_cm-1": null, "zero_point_energy_meV_per_atom": null, "vibrational_entropy_J_per_K_mol_atoms": null, "isochoric_heat_capacity_J_per_K_mol_atoms": null}, "ground_state": {"method": "r²SCAN", "program": "our DFT code", "energy_above_hull_meV_per_atom": 25, "magnetic_order": "none"}, "notes_on_the_results": {"notes": ["For the interpolation, each force constant, apart from the dipoles' part, which is summed by Ewald's method, is shared among its pair's periodic images, with weights that fall as the seventh power of their distance, and the shares are then adjusted to meet Born and Huang's conditions of rotational invariance and zero stress. That leaves the modes at the superlattice's own wavevectors as they were calculated.", "There are imaginary modes at 4 of the 6 wavevectors that were calculated. The lowest calculated mode is 82i cm⁻¹ at the zone-boundary point q = (1, 0, 0). It has 53% of its kinetic energy on Sr and 47% on O, and moves the atoms mostly along b. O moves furthest. So the crystal would distort at 0 K, unless zero-point motion prevents it. Heat can make such a structure stable, which harmonic phonons can't show.", "The optical frequencies at Γ are without the shift of the longitudinal modes, which takes none above the highest.", "The sums over the modes don't count as values, since they need every mode to be real. With every imaginary mode, which is 1.4% of all, taken as a real one of the same size, the sums over the zone give a mean frequency of 297 cm⁻¹, a zero-point energy of 55.2 meV per atom, and at 298 K an entropy of 25.6 and a heat capacity of 20.3 J/(K·mol of atoms). The lowest gap in the spectrum runs from 472 to 522 cm⁻¹.", "The dispersion's lines are in the reciprocal axes of the conventional cell, and run from Γ up to the wave that doubles the primitive cell. A point with * is interpolated, which is least sure for the lowest branches, and can make a real mode imaginary, or an imaginary one real. At ζ = 0 the longitudinal modes have their shift for that direction.", "The remaining notes are on the crystal's structure and ground state.", "The crystal lies 25 meV per atom above another structure of this formula, one from the Materials Project in space group P1."]}, "run_times": {"this_property": ["Our DFT code, r²SCAN single point, 23 runs (10 atoms, 128 k-points): 16 to 27 s each on 4 vCPUs (AMD EPYC), summing to 8.4 min.", "Our DFT code, r²SCAN single point, 64 runs (20 atoms, 64 k-points): 10 to 18 s each on 16 vCPUs, summing to 14 min.", "Our DFT code, r²SCAN DFPT permittivity and Born charges with their ground state (10 atoms, 4×4×4 k-mesh, further k-points of its own for the field's response): 10 s on 16 vCPUs (AMD EPYC).", "phonopy, phonon spectrum and thermal properties from given force constants (10 atoms): 3 s on 4 vCPUs (Intel Xeon).", "phonopy, phonon spectrum and thermal properties from given force constants (10 atoms): 14 s on 1 vCPU (Intel Xeon).", "phonopy, phonon density of states from given force constants (10 atoms): 5 s on 1 vCPU (Intel Xeon).", "phonopy, phonon dispersion from given force constants (10 atoms): 1 s on 1 vCPU (Intel Xeon).", "Together these used 4.4 vCPU-hours."]}}